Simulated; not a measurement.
{"formula": "GeO2", "space_group": "P3_121", "property": "the cohesive energy, and the share of it that comes from correlation", "method": {"name": "AFQMC on cohesion, starting from the crystal as relaxed in r²SCAN", "program": "Our DFT code; VASP 6.6.1", "as_run": ["Our DFT code calculated the energy by auxiliary-field quantum Monte Carlo (AFQMC) for the structure that r²SCAN relaxed, in a supercell of 9 atoms at one k-point, with a basis made from PBEsol's orbitals. VASP carried it to the infinite crystal by the random-phase approximation (RPA) on Hartree–Fock orbitals."], "by_quantity": ["cohesive energy: AFQMC"], "in_general": "Auxiliary-field quantum Monte Carlo (AFQMC), without a constraint, in a supercell of up to 168 electrons, carried to the infinite crystal by Hartree–Fock and the random-phase approximation (RPA). It leaves out vibrations and spin–orbit coupling. Our DFT code does the random walk, with harder atomic datasets than a ground state's, at their own cutoff. VASP gives Hartree–Fock and the RPA. Our own scripts choose the supercells, extrapolate in the basis and the k-mesh, and add the parts.", "caveats": ["The error is judged from tests against measurements, the walk's noise and the supercell's shape."]}, "notes": ["Our DFT code calculated the energy by auxiliary-field quantum Monte Carlo (AFQMC) for the structure that r²SCAN relaxed, in a supercell of 9 atoms at one k-point, with a basis made from PBEsol's orbitals. VASP carried it to the infinite crystal by the random-phase approximation (RPA) on Hartree–Fock orbitals."], "caution": "Some of these results are doubtful; see the notes after them.", "values": {"cohesive_energy_by_AFQMC_in_eV_per_atom": 4.99, "correction_by_AFQMC_to_the_cohesive_energy_in_eV_per_atom": 0.04, "share_of_the_cohesive_energy_that_comes_from_correlation_in_%": 41}, "structure": {"cell": {"a": 4.988, "c": 5.676}, "sites": [["Ge", "3a", 0.4511, 0, "1/3"], ["O", "6c", 0.093, 0.6969, 0.4233]], "relaxed_in": "r²SCAN", "starting_structure": "a measured one from the Crystallography Open Database"}, "notes_on_the_results": {"notes": ["Cohesive energy by AFQMC: 4.99 ± 0.08 eV per atom, from free atoms that are calculated in the same way, without zero-point motion.", "r²SCAN itself gives 4.95 eV per atom, so the correction by AFQMC is 0.04 ± 0.08.", "That correction is no more than its error, so it doesn't settle whether the two methods disagree.", "On the same structure, Hartree–Fock gives 2.96 eV per atom, and with the RPA's correlation on its orbitals it gives 4.52. The walk adds 0.47 to that, since at a complete basis the RPA overstates the free atoms' correlation more than the crystal's. So correlation gives 41 ± 1% of the cohesive energy.", "All of these leave out spin–orbit coupling, which lowers a free atom of Ge. That would make a measured cohesive energy lower by up to about 0.04 eV per atom, which the error doesn't include.", "The error is judged from tests against measurements, the walk's noise and the supercell's shape. Much of it cancels between two forms of one formula, whose corrections have differed by about 0.02 eV per atom in our runs. The walk had 156 orbitals, and was carried to a complete basis by walking with more for each electron in the same cell. The last part of that way is by a rule that we fitted on smaller crystals and free atoms. It adds 0.41 eV per atom to the walk's correction of the crystal's energy by the RPA, which the free atoms' calculated part largely cancels."], "on_the_method": {"uncertainty_of_the_calculation": {"cohesive energy": "0.08 eV per atom"}}}, "run_times": {"this_calculation": ["Our DFT code, PBEsol ground state (9 atoms, 3×3×3 k-mesh): 5 s on 4 vCPUs (Intel Xeon).", "Our DFT code, free-projection AFQMC energy with its PBEsol orbitals (9 atoms, 1 k-point, 48 correlated electrons, 156 orbitals, statistical error of 0.8 meV per atom): 3.9 min on 16 vCPUs (AMD EPYC).", "Our DFT code, free-projection AFQMC energy with its PBEsol orbitals (9 atoms, 1 k-point, 48 correlated electrons, 288 orbitals, statistical error of 0.7 meV per atom): 8.6 min on 32 vCPUs (AMD EPYC)."]}}